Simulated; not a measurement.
{"formula": "C15H10CdO6", "space_group": "P2/c", "property": "point defect", "of": {"defect": "H vacancy", "site": ["H", "4g", 0.4662, 0.0673, 0.0954]}, "method": {"name": "r²SCAN+rVV10 supercell at one k-point, searched from several starting structures in PBEsol, corrected for its size, and set against HSE06's band edges", "program": "VASP 6.6.1, with our DFT code for the band edges and the permittivity, our DFT code for the search for higher spins, and pydefect 0.10.1 for the correction"}, "notes": ["Charges from +3 to −1 were calculated, in a supercell of 128 atoms whose images lie 9.2 Å apart. There, at one mean-value k-point, away from Γ, VASP relaxed ten defect structures with PBEsol, and then, with r²SCAN+rVV10, the best at each charge that the defect held. A relaxation stops, often at its first step in the second functional, once it is predicted to gain under 4 meV more in the first or 8 meV in the second, and that gain is counted. One that runs out of steps may have up to 50 meV left. The size correction (after Kumagai and Oba) uses a static permittivity of 4.4 to 6.8 by axis. Of three sites it is on the one that is lowest at a charge of +1, by 0.23 and 0.26 eV in PBEsol. Its other charges were started only there, and on another site its levels may differ. Of the five sites that H has, only three were calculated.", "The remaining notes are on the crystal's structure and ground state.", "The gap in r²SCAN+rVV10 is typically 20 to 30% too narrow, by our tests."], "caution": "Some of these results are doubtful; see the notes after them.", "values": {"host_band_gap_eV": 3.31, "stable_charges": null, "transition_levels": [{"charges": "+1/0", "above_valence_band_eV": 0.18, "below_conduction_band_eV": 3.13}], "formation_energy_with_fermi_level_at_valence_band_top_eV": {"+1": 1.98, "0": 2.16}, "formation_energy_with_fermi_level_in_mid_gap_eV": 2.16, "growth_for_these_energies": {"chemical_potentials_from_elements_at_0_K_eV": {"H": -0.35}, "in_equilibrium_with": ["the phases into which the crystal would decompose, in its place", "elemental C", "solid H₂O from the Materials Project", "solid Cd(OH)₂ from the Materials Project", "solid CdCO₃ from the Materials Project"]}, "unpaired_electrons": {"+1": 0, "0": 1}, "capture_of_a_carrier": {"charge_before": 1, "captures": "electron", "zero_phonon_line_eV": 3.13, "relaxation_energy_eV": 1.0, "mean_phonon_energy_meV": 117, "huang_rhys_factor": null, "classical_barrier_to_nonradiative_capture_eV": 1.13, "emission_peak_if_radiative_eV": 2.12, "emission_width_at_300_K_eV": 0.81}}, "structure": {"cell": {"a": 14.846, "b": 6.316, "c": 6.712, "beta": 102.76}, "sites": [["Cd", "2e", 0, 0.1551, 0.25], ["H", "4g", 0.0382, 0.3981, 0.8491], ["H", "4g", 0.1816, 0.4571, 0.1354], ["H", "4g", 0.3149, 0.1041, 0.4844], ["H", "4g", 0.3344, 0.3708, 0.7495], ["H", "4g", 0.4662, 0.0673, 0.0954], ["C", "2f", 0.5, 0.475, 0.25], ["C", "4g", 0.1487, 0.0574, 0.9842], ["C", "4g", 0.239, 0.1649, 0.0539], ["C", "4g", 0.2442, 0.3725, 0.1276], ["C", "4g", 0.3196, 0.0559, 0.0435], ["C", "4g", 0.3294, 0.4683, 0.1925], ["C", "4g", 0.4047, 0.1526, 0.1081], ["C", "4g", 0.4108, 0.3589, 0.1856], ["O", "2e", 0, 0.5066, 0.25], ["O", "2f", 0.5, 0.6692, 0.25], ["O", "4g", 0.0735, 0.1624, 0.9694], ["O", "4g", 0.147, 0.1349, 0.435]], "relaxed_in": "r²SCAN+rVV10", "starting_structure": "a measured one from the Crystallography Open Database"}, "ground_state": {"method": "r²SCAN+rVV10", "program": "our DFT code", "energy_above_hull_meV_per_atom": 177, "magnetic_order": "none"}, "notes_on_the_results": {"notes": ["Aligned by the mean electrostatic potential, HSE06's valence-band top lies 0.36 eV below r²SCAN+rVV10's, and its conduction-band bottom 0.39 eV above r²SCAN+rVV10's, whose gap is 2.56 eV with the supercell's settings. Unless it is said below, a deep level stays put while those edges move, so its depth changes by that edge's shift.", "It isn't known whether the defect can turn negative.", "At a charge of +1, its nearest C (at first 1.08 Å away) moves about 0.25 Å outwards. At a charge of 0, with one unpaired electron and 69% of the atoms' spin on one C, its nearest C (at first 1.08 Å away) moves about 0.05 Å outwards.", "By these energies the crystal can't form from H₂ and O₂ at 1000 K and 1 bar (−0.71 eV for H and −1.10 eV for O), so, of the growths that its competing phases allow, the one that needs the least of those gases is taken, whether or not it is the best. These energies put the crystal 177 meV per atom above its competing phases of other formulas, so it is taken as level with them, which narrows the chemical potentials' range or fixes them.", "Where a closed shell's last filled and first empty orbitals lay close in energy and were at least partly localised, our DFT code relaxed it in r²SCAN+rVV10 both without spin and as a triplet. For the charge of +1, where they lay 0.80 eV apart, the triplet lies 0.61 eV higher than the closed shell once the spread carriers have moved with the band edges (0.25 eV higher before). For the charge of −1, where they lay 0.22 eV apart, the triplet lies 0.11 eV higher than the closed shell once the spread carriers have moved with the band edges (0.28 eV lower before). So the spin at −1 is unsure in r²SCAN+rVV10. No state with opposed spins and no net moment was sought.", "For the charge of −1 the higher spin is passed over only for how its spread carriers are counted. With the true, wider gap the defect might hold them otherwise than in r²SCAN+rVV10, and that spin might then be the lower. So the energy at a charge of −1 turns on that, and isn't settled. That leaves the list of stable charges unsettled.", "At a charge of +1 the defect can capture an electron from the conduction-band bottom, which frees 3.13 eV. The atoms then move, by 2.7 amu^½ Å in mass-weighted distance, and give 1.00 eV to phonons, so the emission peaks at 2.12 eV. Of that relaxation, 0.21 eV is the correction for the cell's size, mostly for the ions' polarisation beyond it. The motion and its forces are only those within the cell. By the forces that set off that motion, the phonons' mean energy is 117 meV, and so the Huang–Rhys factor is 8.6. That makes the band 0.80 eV wide at half its height in the cold, and 0.81 eV at 300 K. The two states' parabolas cross 1.1 eV up, which is the classical barrier to capture without light. Any error in HSE06's gap passes into these energies. Stiff modes rule the phonons' mean energy, and far softer ones the atoms' motion, so that Huang–Rhys factor can't be trusted. In our tests in GaN, this method's emission peaks were 0.15 to 0.9 eV too low.", "These numbers aren't settled, and are only for information. The charges that came out stable are +1 and 0. With the Fermi level at the valence-band top, the formation energy came out at 5.59 eV at a charge of −1.", "No growth is in equilibrium with so unstable a crystal. Its own atoms' chemical potentials are on average 0.18 eV higher than those that are used, and one element's may be many times that, which would shift the formation energies, but not the levels.", "The level (+1/0) lies inside r²SCAN's own valence band, and would leave the gap if it moved with that edge to HSE06's. HSE06 often makes so wide a gap too narrow, by a few tenths of an eV or, in the widest, by over 2 eV, so levels may lie further from one edge or both than is given, and one just inside the true gap may be missed. The edges' error also passes into the formation energies of charged states, and of those with a shallow or localised carrier.", "The remaining notes are on the crystal's structure and ground state.", "Its volume ends 7% smaller and its cell's c ends 6% shorter than in the measured structure from which it began. The calculation leaves out thermal and zero-point expansion."], "on_the_method": {"known_error": "This sort of defect wasn't checked systematically, but donors' levels deeper than 0.1 eV were 0.4 eV from measured ones on average, and anion vacancies' 0.6 eV; formation energies were 0.5 eV off for Schottky and Frenkel pairs, nearly all in halides, and a like calculation of neutral oxygen vacancies was 0.8 eV off."}}, "run_times": {"this_property": ["Our DFT code, r²SCAN single point, 2 runs (64 atoms): 11 s (18 k-points) and 22 s (72 k-points) on 16 vCPUs (AMD EPYC).", "Our DFT code, r²SCAN single point with band energies, 3 runs (64 atoms): from 14 s (18 k-points, bands at 22 k-points) to 28 s (18 k-points, bands at 56 k-points) on 16 vCPUs, summing to 63 s.", "Our DFT code, HSE06 single point with band energies (64 atoms, 18 k-points, bands at 2 k-points): 3.5 min on 32 vCPUs (Intel Xeon).", "Our DFT code, r²SCAN DFPT Γ-point phonons, permittivity and Born charges with their ground state (64 atoms, 32 k-points, further k-points of its own for the field's response): 5.3 min on 16 vCPUs (Intel Xeon).", "pydefect, finite-size charge corrections, 13 runs: 2 to 5 s each on 4 vCPUs, summing to 38 s.", "Our DFT code, r²SCAN+rVV10 relaxation of a supercell's atoms, to compare its spins, 4 runs (127 atoms, 1 k-point): from 1.9 min (4 steps) to 18 min (spin-polarised, 8 steps) on 4 vCPUs (Intel Xeon), summing to 31 min.", "Its runs, timed or not, include those on the perfect crystal, and any on an element, but not those behind its hull of competing phases."]}}